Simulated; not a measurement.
{"series": "Capture at the levels of Ca_Al–Ti_Al in wurtzite AlN", "what_changes": "the charge", "about": "These values are gathered from the members' own records, and the series may have further members that aren't given here. A pair of members is compared in the methods that have both. The methods disagree on it if two put it in opposite orders, each by more than any stated margin, and it's otherwise too close to tell if one is within that margin. Signs are counted likewise. A percentage is null where the mean size is within the margin. Agreement between methods doesn't show that they're right.", "quantities": [{"quantity": "the level above the valence band, in eV", "methods_and_checks": ["DFT, in supercells of 120 to 224 sites, with the screened hybrid HSE06, r²SCAN with 1/ε∞ of exact exchange (DD-r²SCAN), the middle-range hybrid HISS and plain r²SCAN. Each has its own band edges and its own curves, along the line between the two charges' minima. A small v is a vacancy. HSE06's levels passed their lab check, missing 55 measured ones, mostly in Si, Ge and GaN, by 0.13 eV on average (10% of the gap), while HISS's and r²SCAN's failed it. HSE06's differences within a host missed by 0.14 eV, nearly their own mean size, its only three in oxides were about 0.4 eV too shallow, and no gate oxide or silicon nitride was checked."], "members": [{"member": "(+2/+1)", "note": "Its own record has further notes. It's outside the gap in r²SCAN.", "DD-r²SCAN": 0.67, "HISS": 0.57, "r²SCAN": -0.31}, {"member": "(+1/0)", "note": "Its own record has further notes.", "HSE06": 0.54, "DD-r²SCAN": 1.08, "HISS": 0.99, "r²SCAN": 0.11}, {"member": "(0/-1)", "note": "Its own record has further notes.", "HSE06": 4.21, "DD-r²SCAN": 4.6, "HISS": 4.36, "r²SCAN": 3.88}, {"member": "(-1/-2)", "note": "Its own record has further notes.", "HSE06": 5.48, "DD-r²SCAN": 5.94, "HISS": 5.91, "r²SCAN": 4.9}]}, {"quantity": "the mean of the two charges' relaxation energies, in eV", "methods_and_checks": ["DFT, in supercells of 120 to 224 sites, with the screened hybrid HSE06, r²SCAN with 1/ε∞ of exact exchange (DD-r²SCAN), the middle-range hybrid HISS and plain r²SCAN. Each has its own band edges and its own curves, along the line between the two charges' minima. A small v is a vacancy. These missed their lab check: 20 in HSE06, mostly in GaN, were too large by 0.17 eV on average (53% of their mean), as an offset and not a factor, though changes within a host were good to 28%."], "members": [{"member": "(+2/+1)", "note": "Its own record has further notes. r²SCAN's rests on an extended curve.", "HSE06": 0.71, "DD-r²SCAN": 0.84, "HISS": 0.91, "r²SCAN": 0.45}, {"member": "(+1/0)", "note": "Its own record has further notes.", "HSE06": 0.75, "DD-r²SCAN": 0.87, "HISS": 0.93, "r²SCAN": 0.53}, {"member": "(0/-1)", "note": "Its own record has further notes.", "HSE06": 0.85, "DD-r²SCAN": 0.9, "HISS": 0.95, "r²SCAN": 0.77}, {"member": "(-1/-2)", "note": "Its own record has further notes.", "HSE06": 0.84, "DD-r²SCAN": 0.89, "HISS": 0.93, "r²SCAN": 0.78}], "agreement": {"margin": 0.03, "all methods": {"on_each_member's_sign": {"agree": 4, "disagree": 0}, "on_each_pair's_order": {"disagree": 0, "too_close_to_tell": 5}}, "DD-r²SCAN against HSE06": {"on_each_member's_sign": {"agree": 4, "disagree": 0}, "on_each_pair's_order": {"disagree": 0, "too_close_to_tell": 4}, "mean_difference": 0.0875, "mean_absolute_difference_as_percent_of_the_mean_size": 11.1, "mean_absolute_difference_in_changes_between_members_as_percent_of_their_mean_size": 60.8}, "HISS against HSE06": {"on_each_member's_sign": {"agree": 4, "disagree": 0}, "on_each_pair's_order": {"disagree": 0, "too_close_to_tell": 5}, "mean_difference": 0.143, "mean_absolute_difference_as_percent_of_the_mean_size": 18.1, "mean_absolute_difference_in_changes_between_members_as_percent_of_their_mean_size": 80.4}, "r²SCAN against HSE06": {"on_each_member's_sign": {"agree": 4, "disagree": 0}, "on_each_pair's_order": {"agree": 5, "disagree": 0}, "mean_difference": -0.155, "mean_absolute_difference_as_percent_of_the_mean_size": 19.7, "mean_absolute_difference_in_changes_between_members_as_percent_of_their_mean_size": 145.1}}}, {"quantity": "the classical barrier to capturing an electron, in eV, where the level is in the gap and the curves give one under 2.5", "methods_and_checks": ["DFT, in supercells of 120 to 224 sites, with the screened hybrid HSE06, r²SCAN with 1/ε∞ of exact exchange (DD-r²SCAN), the middle-range hybrid HISS and plain r²SCAN. Each has its own band edges and its own curves, along the line between the two charges' minima. A small v is a vacancy. These missed their lab check: half of 16 in HSE06 were 0.12 to 2.3 eV where the measured activation energy is under 0.09, so a high one doesn't show that the real capture is slow."], "members": [{"member": "(+2/+1)", "note": "Its own record has further notes. HSE06's is over 2.5."}, {"member": "(+1/0)", "note": "Its own record has further notes. HSE06's is over 2.5."}, {"member": "(0/-1)", "note": "Its own record has further notes. DD-r²SCAN's and HISS's rest on an extended curve.", "HSE06": 0.09, "r²SCAN": 0.02}, {"member": "(-1/-2)", "note": "Its own record has further notes.", "DD-r²SCAN": 0.01, "HISS": 0.01}]}, {"quantity": "the classical barrier to capturing a hole, in eV, where the level is in the gap and the curves give one under 2.5", "methods_and_checks": ["DFT, in supercells of 120 to 224 sites, with the screened hybrid HSE06, r²SCAN with 1/ε∞ of exact exchange (DD-r²SCAN), the middle-range hybrid HISS and plain r²SCAN. Each has its own band edges and its own curves, along the line between the two charges' minima. A small v is a vacancy. These missed their lab check: half of 16 in HSE06 were 0.12 to 2.3 eV where the measured activation energy is under 0.09, so a high one doesn't show that the real capture is slow."], "members": [{"member": "(+2/+1)", "note": "Its own record has further notes.", "DD-r²SCAN": 0.01, "HISS": 0.03}, {"member": "(+1/0)", "note": "Its own record has further notes. HSE06's, DD-r²SCAN's and HISS's rest on an extended curve.", "HSE06": 0.01, "DD-r²SCAN": 0.02, "HISS": 0.0, "r²SCAN": 0.07}, {"member": "(0/-1)", "note": "Its own record has further notes. HSE06's is over 2.5."}, {"member": "(-1/-2)", "note": "Its own record has further notes. HSE06's is over 2.5."}]}]}